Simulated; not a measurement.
{"molecule": "CH3C≡CH", "what": "The cross section and rate for the ionisation of propyne by electrons, with its polarisability, in the gas", "formula": "C3H4", "smiles": "C#CC", "about": "Each species is calculated as one molecule in vacuum, in its lowest form found. Molecules are chosen to fill series, and some have never been made.", "series": ["The ions of the acetylenes HC≡CX, in the gas", "The ions of unsaturated hydrocarbons, in the gas"], "method": {"structure": "The lowest form found of the neutral, a singlet, from starts that the learned potential OrbMol-v2 proposed. It was relaxed in ωB97X-D3(BJ), in PySCF.", "cross_section": "The binary-encounter-Bethe (BEB) model of Kim and Rudd (Phys. Rev. A 50, 3954), a formula with no fitted constant, on the binding and kinetic energies of Hartree–Fock orbitals from PySCF 2.15.1. Those are in def2-TZVP. The level with the largest share (100%) of the orbital that ωB97X-D3(BJ)'s ion lacks is moved to ωB97M-V's vertical ionisation energy, as is any that lies above that, and the others keep Hartree–Fock's energies, which are often too deep. The rates depend strongly on those levels, so they're rougher than the peak. It's the total over all the ions that a collision gives, but leaves out excitation followed by autoionisation. Orbitals of like energies are listed together.", "on_G₀W₀'s_levels": "The same sum, on ωB97X-D3(BJ)'s orbitals in that basis, with their binding energies from PySCF's G₀W₀ (density-fitted, by analytic continuation), and with no level moved. Each estimates a band of the photoelectron spectrum, without spin–orbit coupling, though beyond about 20 eV a real band often breaks up into satellites. Levels that DFT puts deeper than 40 eV only keep DFT's energies, and are marked so. A level's make-up is Löwdin's, in the free atoms' orbitals.", "dipole_and_polarisability": "ωB97M-V without its VV10 term, in PySCF, with all electrons in x2c-TZVPPall and diffuse functions. The polarisability is the electronic part alone, from the dipole in small static fields."}, "checks_against_measurements": ["On 13 measured peak cross sections of main-group molecules (etchants, CO2 and halides of Si, Ga, Ge and Sn), BEB on Hartree–Fock's levels is off by a mean of 1.54 Å² (20.6%), and it misses the limits that were set beforehand (20% in values, 50% in their differences, and 85% of those with the right sign). Its mean signed error is -9.8%, and its largest is 3.71 Å². Its differences between related molecules are 38% off, and 10 of the 11 that are clearly not zero have the right sign. On those 13, BEB on G₀W₀'s levels is off by 22.7%, and misses the limits too. On 7 more (alcohols, oxides of nitrogen and C2H2), which are too few to judge, the two are off by 12.5% and 20.6%, or 16.1% and 19.5% with a rough value for SiMe4.", "The rates, and the cross sections away from the peak, aren't checked.", "On 240 measured photoelectron bands up to 20 eV, of 50 small closed-shell molecules with no metal (matched in order), G₀W₀ is off by a mean of 0.24 eV (1.6%) and at most 1.0 eV, which passes the limit of 3% that was set beforehand. On 58 measured first bands of closed shells, many with heavy atoms, G₀W₀ is off by a mean of 0.15 eV (1.3%) and at most 0.5 eV, which passes the limit of 3% that was set beforehand. Radicals' aren't checked.", "On 16 measured polarisabilities (of hydrides, halides, three metallocenes and OsO4), ωB97M-V is off by a mean of 0.31 Å³ (3.6%), which passes the limit of 6% that was set beforehand, as do its trends. Its mean signed error is -2.2%, and its largest is 0.93 Å³. Its differences between related molecules are 11% off, and 23 of the 23 that are clearly not zero have the right sign."], "vertical_ionisation_energy_eV": {"ωB97M-V": 10.31, "PBE0-D3(BJ)": 10.26, "r²SCAN-D4": 10.17, "B2GP-PLYP-D3(BJ)": 10.45, "CCSD(T)": 10.59}, "Hartree–Fock_orbitals_[binding_eV,kinetic_eV,electrons]": [[10.5, 29.6, 4, "moved to the ionisation energy"], [16.1, 25.9, 4], [16.9, 37.2, 2], [19.5, 33.7, 2], [26.1, 42.5, 2], [28.8, 42.9, 2], [305.7, 435.8, 6]], "BEB_cross_section_Å²": {"12 eV": 0.439, "15 eV": 1.19, "20 eV": 2.59, "30 eV": 4.82, "50 eV": 6.68, "70 eV": 7.05, "100 eV": 6.83, "200 eV": 5.37, "500 eV": 3.13, "1000 eV": 1.89}, "its_peak": {"eV": 72, "Å²": 7.05}, "BEB_rate_coefficient_for_Maxwellian_electrons_m³_per_s": {"kT = 2 eV": {"value": 2e-16, "with_the_methods'_highest_and_lowest_ionisation_energies": [1.7e-16, 2.2e-16]}, "kT = 3 eV": {"value": 1.6e-15, "with_the_methods'_highest_and_lowest_ionisation_energies": [1.4e-15, 1.7e-15]}, "kT = 5 eV": {"value": 9.8e-15, "with_the_methods'_highest_and_lowest_ionisation_energies": [9e-15, 1e-14]}, "kT = 10 eV": {"value": 4.9e-14, "with_the_methods'_highest_and_lowest_ionisation_energies": [4.7e-14, 5.1e-14]}}, "on_G₀W₀'s_levels": {"G₀W₀_levels_[binding_eV,kinetic_eV,electrons,make-up]": [[10.6, 31.2, 4, "91% C 2p"], [15.3, 26.3, 4, "65% C 2p, 31% H 1s"], [15.7, 37.9, 2, "77% C 2p"], [18.0, 34.7, 2, "46% C 2p, 31% H 1s"], [23.0, 44.7, 2, "48% C 2s, 32% C 2p"], [25.1, 42.3, 2, "72% C 2s"], [279.6, 435.3, 6, "99% C 1s", "DFT's"]], "BEB_cross_section_Å²": {"12 eV": 0.345, "15 eV": 1.05, "20 eV": 2.64, "30 eV": 5.06, "50 eV": 7.01, "70 eV": 7.39, "100 eV": 7.16, "200 eV": 5.63, "500 eV": 3.28, "1000 eV": 1.98}, "its_peak": {"eV": 72, "Å²": 7.39}, "BEB_rate_coefficient_for_Maxwellian_electrons_m³_per_s": {"kT = 2 eV": 1.7e-16, "kT = 3 eV": 1.5e-15, "kT = 5 eV": 9.6e-15, "kT = 10 eV": 5.1e-14}, "agreement": "Its first level, at 10.55 eV, is 2% above ωB97M-V's vertical ionisation energy. Its peak is 5% above that on Hartree–Fock's levels, and its rate at kT = 3 eV is 7% below theirs."}, "in_ωB97M-V": {"dipole_moment_D": 0.81, "mean_polarisability_Å³": 5.44}, "atoms_in_ωB97X-D3(BJ)_Å": "C 0.000 0.000 0.000; C -1.088 0.336 0.372; C -2.416 0.747 0.827; H 0.967 -0.299 -0.331; H -2.390 1.032 1.881; H -2.772 1.602 0.248; H -3.132 -0.070 0.709", "run_times": ["ωB97X-D3(BJ) relaxations of a neutral species, with its vibrations, and its single points in four functionals and with spin–orbit coupling, and its ions at that structure, its Hartree–Fock orbitals and its dipole in small fields, in PySCF (7 atoms): 140 s on 4 vCPUs (AMD EPYC).", "ωB97X-D3(BJ) single points of a neutral and its cation, with the neutral's Hartree–Fock orbitals and G0W0 levels, in PySCF (7 atoms): 17 s on 4 vCPUs (AMD EPYC)."]}